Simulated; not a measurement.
{"formula": "C", "space_group": "Fd-3m", "property": "a dopant's or impurity's charge states, levels and formation energy", "of": {"defect": "Au on C's site"}, "series": ["Guests on C's site in C (Fd-3m)", "Au on C's site in different crystals"], "results": {"r²SCAN": {"method": {"name": "r²SCAN supercell at one k-point, searched from several starting structures in PBEsol, corrected for its size, and set against HSE06's band edges, with the energies of the states that are stable or nearly so from a larger supercell of 280 atoms", "program": "VASP 6.6.1 for the supercells and the alignment of the band edges, and our DFT code for the host's permittivities, gap in HSE06 and competing phases, with our own scripts for the search, the relaxations and the size correction", "known_error": "As it's run here, against 33 measured levels of 4d and 5d metals on a site (21 in Si or Ge), this method was 0.18 eV off on average, or 14% of the gap (35% at worst), and mostly too high, where guessing mid-gap is 26% off. Any that it didn't find in the gap (5) count as at its edge. That passed our mark. The tests of the method as it's run here weren't blind: the calculation, and our rules for which values count, were refined after results on those cases had been seen, though nothing was fitted to them. Formation energies were checked only for 8 interstitial 3d metals in Si, and were 0.43 eV (16%) from measured ones on average, and mostly too low.", "formation_energies": "They are VASP's, all lowered by 0.07 eV, which is our DFT code's difference from it on single points at a charge of 0, each with its own elements. That is because VASP's PAW files here are lighter."}, "values": {"host_band_gap_in_HSE06_eV": 5.3, "stable_charges": [2, 1, 0, -1, -2], "transition_levels": [{"charges": "+2/+1", "above_valence_band_eV": 0.8, "below_conduction_band_eV": 4.5}, {"charges": "+1/0", "above_valence_band_eV": 1.85, "below_conduction_band_eV": 3.45}, {"charges": "0/-1", "above_valence_band_eV": 3.63, "below_conduction_band_eV": 1.67}, {"charges": "-1/-2", "above_valence_band_eV": 4.72, "below_conduction_band_eV": 0.58}], "formation_energy_with_fermi_level_at_valence_band_top_eV": {"+3": 13.33, "+2": 12.9, "+1": 13.69, "0": 15.55, "-1": 19.17, "-2": 23.89, "-3": 30.02}, "formation_energy_with_fermi_level_in_mid_gap_eV": 15.55, "growth_for_these_energies": {"favours_the_defect": "most", "chemical_potentials_from_elements_at_0_K_eV": {"Au": 0.0, "C": 0.12}, "in_equilibrium_with": ["elemental Au"]}, "unpaired_electrons": {"+2": 1, "+1": null, "0": null, "-1": 2, "-2": 1}, "capture_of_a_carrier": {"charge_before": 1, "captures": "electron", "zero_phonon_line_eV": 3.44, "relaxation_energy_eV": 0.16, "mean_phonon_energy_meV": 116, "huang_rhys_factor": 1.4, "classical_barrier_to_nonradiative_capture_eV": 16.66, "emission_peak_if_radiative_eV": 3.28, "emission_width_at_300_K_eV": 0.33}}, "bader_charges": {"method": "Bader's partition of r²SCAN's density in our DFT code, on VASP's structures and spins, in units of e. They are usually much smaller than formal charges.", "by_the_cell's_charge": {"+2": {"guest": 0.58, "atom_that_it_replaces": 0.0, "nearest_neighbours": [{"element": "C", "count": 4, "mean_charge": -0.12, "in_the_perfect_crystal": 0.0}]}, "+1": {"guest": 0.52, "atom_that_it_replaces": 0.0, "nearest_neighbours": [{"element": "C", "count": 4, "mean_charge": -0.13, "in_the_perfect_crystal": 0.0}]}, "0": {"guest": 0.43, "atom_that_it_replaces": 0.0, "nearest_neighbours": [{"element": "C", "count": 4, "mean_charge": -0.14, "in_the_perfect_crystal": 0.0}]}, "−1": {"guest": 0.35, "atom_that_it_replaces": 0.0, "nearest_neighbours": [{"element": "C", "count": 4, "mean_charge": -0.15, "in_the_perfect_crystal": 0.0}]}, "−2": {"guest": 0.25, "atom_that_it_replaces": 0.0, "nearest_neighbours": [{"element": "C", "count": 4, "mean_charge": -0.15, "in_the_perfect_crystal": 0.0}]}}}, "second_code": {"method": "Our DFT code repeated the stable states in r²SCAN as single points on VASP's structures and spins, with its own PAW files and its own energies of the elements. It then searched each for a lower electronic state, with the spin free and the atoms held. The structures, the band edges, any change in a larger supercell and any hydrogen-like estimate are taken from the first calculation, so those aren't checked.", "levels_above_valence_band": {"(+2/+1)": {"VASP_eV": 0.8, "dft_eV": 0.83, "difference_as_percent_of_the_gap": 0.6}, "(+1/0)": {"VASP_eV": 1.85, "dft_eV": 1.88, "difference_as_percent_of_the_gap": 0.5}, "(0/−1)": {"VASP_eV": 3.63, "dft_eV": 3.64, "difference_as_percent_of_the_gap": 0.2}, "(−1/−2)": {"VASP_eV": 4.72, "dft_eV": 4.72, "difference_as_percent_of_the_gap": 0.1}}, "formation_energy_from_the_elements_in_mid_gap": {"VASP_eV": 15.5, "dft_eV": 15.43, "difference_as_percent": -0.5}, "search_by_charge": {"+2": "It found no state more than 0.05 eV lower.", "+1": "It found no state more than 0.05 eV lower.", "0": "It found no state more than 0.05 eV lower.", "−1": "It found no state more than 0.05 eV lower.", "−2": "It found no state more than 0.05 eV lower."}}}, "HSE06": {"method": {"name": "HSE06 supercell at one k-point, with the atoms relaxed from where r²SCAN left them after a search in PBEsol, and corrected for its size, with r²SCAN's changes of energy in a larger supercell of 280 atoms", "program": "Our DFT code, after the semilocal runs in VASP 6.6.1, with our own scripts for the search, the relaxations and the size correction", "known_error": "As it's run here, against 33 measured levels of 4d and 5d metals on a site (21 in Si or Ge), this method was 0.12 eV off on average, or 10% of the gap (32% at worst), and mostly too high, where guessing mid-gap is 26% off. Any that it didn't find in the gap (6) count as at its edge. That passed our mark. The tests of the method as it's run here weren't blind: the calculation, and our rules for which values count, were refined after results on those cases had been seen, though nothing was fitted to them."}, "values": {"host_band_gap_eV": 5.3, "stable_charges": [2, 1, 0, -1, -2], "transition_levels": [{"charges": "+2/+1", "above_valence_band_eV": 0.59, "below_conduction_band_eV": 4.7}, {"charges": "+1/0", "above_valence_band_eV": 1.67, "below_conduction_band_eV": 3.62}, {"charges": "0/-1", "above_valence_band_eV": 3.49, "below_conduction_band_eV": 1.81}, {"charges": "-1/-2", "above_valence_band_eV": 4.6, "below_conduction_band_eV": 0.69}], "capture_of_a_carrier": {"charge_before": -1, "captures": "hole", "zero_phonon_line_eV": 3.49, "relaxation_energy_eV": 0.21, "mean_phonon_energy_meV": 91, "huang_rhys_factor": null, "classical_barrier_to_nonradiative_capture_eV": 13.0, "emission_peak_if_radiative_eV": 3.28, "emission_width_at_300_K_eV": 0.33}}}, "DD-RSH-CAM": {"method": {"name": "DD-RSH-CAM supercell at one k-point, with the atoms relaxed from where r²SCAN left them after a search in PBEsol, and corrected for its size, with r²SCAN's changes of energy in a larger supercell of 280 atoms", "program": "Our DFT code, after the semilocal runs in VASP 6.6.1, with our own scripts for the search, the relaxations and the size correction", "known_error": "As it's run here, against 31 measured levels of 4d and 5d metals on a site (21 in Si or Ge), this method was 0.17 eV off on average, or 13% of the gap (32% at worst), and mostly too high, where guessing mid-gap is 25% off. Any that it didn't find in the gap (6) count as at its edge. That passed our mark. It gave no value for 2 more. The tests of the method as it's run here weren't blind: the calculation, and our rules for which values count, were refined after results on those cases had been seen, though nothing was fitted to them."}, "values": {"host_band_gap_eV": 5.56, "stable_charges": [2, 1, 0, -1, -2], "transition_levels": [{"charges": "+2/+1", "above_valence_band_eV": 0.8, "below_conduction_band_eV": 4.76}, {"charges": "+1/0", "above_valence_band_eV": 1.86, "below_conduction_band_eV": 3.7}, {"charges": "0/-1", "above_valence_band_eV": 3.69, "below_conduction_band_eV": 1.87}, {"charges": "-1/-2", "above_valence_band_eV": 4.78, "below_conduction_band_eV": 0.78}], "capture_of_a_carrier": {"charge_before": -1, "captures": "hole", "zero_phonon_line_eV": 3.69, "relaxation_energy_eV": 0.2, "mean_phonon_energy_meV": 94, "huang_rhys_factor": null, "classical_barrier_to_nonradiative_capture_eV": 15.06, "emission_peak_if_radiative_eV": 3.49, "emission_width_at_300_K_eV": 0.33}}}}, "agreement": "The functionals r²SCAN, HSE06 and DD-RSH-CAM agree that this defect can turn positive (a donor level) or negative (an acceptor level), and that it is stable at a charge of +2, +1, 0, −1 and −2. A level counts here however deep it is, and needn't dope the crystal. Of the levels that can be compared, (+2/+1) differs most: r²SCAN, HSE06 and DD-RSH-CAM put it 15%, 11% and 14% of the way up their gaps, and differ by 4% of the gap. These results aren't independent: the hybrids start from r²SCAN's structures and spins, or from each other's, and try no other charge, and r²SCAN takes HSE06's band edges.", "formation_energy_from_the_elements_in_mid_gap": {"about": "The guest comes from its element at 0 K, and any atom that it replaces returns to its own, so no compound limits their chemical potentials. The Fermi level is in the middle of HSE06's gap, and each method has its own lowest charge there. The elements have r²SCAN's structures and magnetic orders in each method, but for weak moments and moves worth under 0.05 eV, and any change that r²SCAN found in a larger supercell is added in each. Unless it's noted otherwise, the r²SCAN and rev-vdW-DF2 values are VASP's, shifted by our DFT code's difference from it on single points in r²SCAN. The HSE06 value comes from the same code and supercells as its levels, with no dispersion forces. The rev-vdW-DF2 value comes from single points in VASP on r²SCAN's structures and spins, at each charge within 0.5 eV of the lowest in r²SCAN. HSE06's and rev-vdW-DF2's formation energies haven't been checked against measurements.", "r²SCAN": {"program": "VASP, shifted towards our DFT code", "charge": 0, "energy_eV": 15.43}, "HSE06": {"program": "our DFT code", "charge": 0, "energy_eV": 15.55, "by_charge_with_fermi_level_at_valence_band_top_eV": {"+2": 13.29, "+1": 13.88, "0": 15.55, "−1": 19.04, "−2": 23.64}}, "rev-vdW-DF2": {"program": "VASP, shifted towards our DFT code", "charge": 0, "energy_eV": 15.34}, "agreement": {"on_the_sign": "they agree", "spread_eV": 0.21, "spread_as_percent_of_the_mean_size": 1}}, "explaining_quantities": {"about": "These are for the first supercell, and the charges that came out stable, except those whose energy is only an estimate. Each functional relaxes from the last one's structure, and stops once it's predicted to gain under 8 meV more (16 in r²SCAN, after its first step), so distances may be a few hundredths of an Å off its own minimum, or still the last one's. One k-point can split bonds that should be equal, by as much as 6% for a soft centre in a narrow gap, and so a splitting of that size doesn't show a real distortion. A guest's move off its site may be false too. Orbitals are Kohn–Sham ones at the supercell's one k-point, which misses the band edges, and count from that functional's own valence-band top with no correction for the cell's charge, so they aren't transition levels. The nearest atoms needn't all be bonded.", "host_band_edges_on_r²SCAN's_structure_with_the_mean_potentials_aligned": {"r²SCAN": {"valence_band_top_eV": 0.0, "conduction_band_bottom_eV": 4.33}, "HSE06": {"valence_band_top_eV": -0.6, "conduction_band_bottom_eV": 4.7}}, "host_static_permittivity_in_r²SCAN_principal_values": [5.8, 5.8, 5.8], "r²SCAN": {"moments_and_shares": "within VASP's atomic spheres", "nearest_atoms_of_the_replaced_atom_Å": {"C": [1.54, 1.54, 1.54, 1.54]}, "by_charge": {"+2": {"nearest_atoms_Å": {"C": [1.89, 1.89, 1.89, 1.89]}, "guest_off_its_site_Å": 0.06, "largest_move_of_a_host_atom_Å": 0.38, "the_cell's_moment_μB": 1, "moment_on_the_guest_μB": 0.24, "highest_filled_orbital": {"eV": 0.42, "percent_on_the_guest": 33}, "lowest_empty_orbital": {"eV": 1.16, "percent_on_the_guest": 33}}, "+1": {"is_settled": false, "nearest_atoms_Å": {"C": [1.88, 1.88, 1.9, 1.9]}, "guest_off_its_site_Å": 0.04, "largest_move_of_a_host_atom_Å": 0.38, "the_cell's_moment_μB": 2, "moment_on_the_guest_μB": 0.49, "highest_filled_orbital": {"eV": 1.25, "percent_on_the_guest": 34}, "lowest_empty_orbital": {"eV": 1.77, "percent_on_the_guest": 34}}, "0": {"is_settled": false, "no_atom_moved_in_this_functional": true, "nearest_atoms_Å": {"C": [1.89, 1.89, 1.9, 1.9]}, "guest_off_its_site_Å": 0.01, "largest_move_of_a_host_atom_Å": 0.36, "the_cell's_moment_μB": 3, "moment_on_the_guest_μB": 0.76, "highest_filled_orbital": {"eV": 1.9, "percent_on_the_guest": 34}, "lowest_empty_orbital": {"eV": 2.7, "percent_on_the_guest": 39}}, "-1": {"nearest_atoms_Å": {"C": [1.87, 1.88, 1.92, 1.91]}, "guest_off_its_site_Å": 0.1, "largest_move_of_a_host_atom_Å": 0.39, "the_cell's_moment_μB": 2, "moment_on_the_guest_μB": 0.52, "highest_filled_orbital": {"eV": 2.6, "percent_on_the_guest": 39}, "lowest_empty_orbital": {"eV": 3.41, "percent_on_the_guest": 38}}, "-2": {"nearest_atoms_Å": {"C": [1.9, 1.9, 1.9, 1.9]}, "guest_off_its_site_Å": 0.05, "largest_move_of_a_host_atom_Å": 0.39, "the_cell's_moment_μB": 1, "moment_on_the_guest_μB": 0.27, "highest_filled_orbital": {"eV": 3.47, "percent_on_the_guest": 39}, "lowest_empty_orbital": {"eV": 3.97, "percent_on_the_guest": 38}}}}, "HSE06": {"moments_and_shares": "Hirshfeld's and Voronoi's, in our DFT code", "nearest_atoms_of_the_replaced_atom_Å": {"C": [1.54, 1.54, 1.54, 1.54]}, "by_charge": {"+2": {"nearest_atoms_Å": {"C": [1.88, 1.88, 1.9, 1.9]}, "guest_off_its_site_Å": 0.07, "largest_move_of_a_host_atom_Å": 0.38, "the_cell's_moment_μB": 1, "moment_on_the_guest_μB": 0.22, "highest_filled_orbital": {"eV": 0.49, "percent_on_the_guest": 18}, "lowest_empty_orbital": {"eV": 1.88, "percent_on_the_guest": 20}}, "+1": {"nearest_atoms_Å": {"C": [1.88, 1.88, 1.9, 1.9]}, "guest_off_its_site_Å": 0.05, "largest_move_of_a_host_atom_Å": 0.38, "the_cell's_moment_μB": 2, "moment_on_the_guest_μB": 0.47, "highest_filled_orbital": {"eV": 1.32, "percent_on_the_guest": 19}, "lowest_empty_orbital": {"eV": 2.54, "percent_on_the_guest": 21}}, "0": {"nearest_atoms_Å": {"C": [1.89, 1.89, 1.89, 1.89]}, "guest_off_its_site_Å": 0.0, "largest_move_of_a_host_atom_Å": 0.35, "the_cell's_moment_μB": 3, "moment_on_the_guest_μB": 0.76, "highest_filled_orbital": {"eV": 1.95, "percent_on_the_guest": 21}, "lowest_empty_orbital": {"eV": 3.44, "percent_on_the_guest": 22}}, "-1": {"nearest_atoms_Å": {"C": [1.88, 1.88, 1.91, 1.91]}, "guest_off_its_site_Å": 0.1, "largest_move_of_a_host_atom_Å": 0.39, "the_cell's_moment_μB": 2, "moment_on_the_guest_μB": 0.53, "highest_filled_orbital": {"eV": 2.72, "percent_on_the_guest": 21}, "lowest_empty_orbital": {"eV": 4.2, "percent_on_the_guest": 22}}, "-2": {"nearest_atoms_Å": {"C": [1.9, 1.9, 1.9, 1.9]}, "guest_off_its_site_Å": 0.06, "largest_move_of_a_host_atom_Å": 0.39, "the_cell's_moment_μB": 1, "moment_on_the_guest_μB": 0.28, "highest_filled_orbital": {"eV": 3.62, "percent_on_the_guest": 22}, "lowest_empty_orbital": {"eV": 4.81, "percent_on_the_guest": 23}}}}, "DD-RSH-CAM": {"moments_and_shares": "Hirshfeld's and Voronoi's, in our DFT code", "nearest_atoms_of_the_replaced_atom_Å": {"C": [1.54, 1.54, 1.54, 1.54]}, "by_charge": {"+2": {"nearest_atoms_Å": {"C": [1.89, 1.89, 1.9, 1.9]}, "guest_off_its_site_Å": 0.07, "largest_move_of_a_host_atom_Å": 0.39, "the_cell's_moment_μB": 1, "moment_on_the_guest_μB": 0.21, "highest_filled_orbital": {"eV": 0.51, "percent_on_the_guest": 17}, "lowest_empty_orbital": {"eV": 2.28, "percent_on_the_guest": 19}}, "+1": {"nearest_atoms_Å": {"C": [1.89, 1.89, 1.9, 1.9]}, "guest_off_its_site_Å": 0.05, "largest_move_of_a_host_atom_Å": 0.39, "the_cell's_moment_μB": 2, "moment_on_the_guest_μB": 0.46, "highest_filled_orbital": {"eV": 1.33, "percent_on_the_guest": 18}, "lowest_empty_orbital": {"eV": 2.93, "percent_on_the_guest": 20}}, "0": {"nearest_atoms_Å": {"C": [1.9, 1.9, 1.9, 1.9]}, "guest_off_its_site_Å": 0.0, "largest_move_of_a_host_atom_Å": 0.36, "the_cell's_moment_μB": 3, "moment_on_the_guest_μB": 0.73, "highest_filled_orbital": {"eV": 1.93, "percent_on_the_guest": 20}, "lowest_empty_orbital": {"eV": 3.84, "percent_on_the_guest": 21}}, "-1": {"nearest_atoms_Å": {"C": [1.88, 1.88, 1.91, 1.91]}, "guest_off_its_site_Å": 0.1, "largest_move_of_a_host_atom_Å": 0.4, "the_cell's_moment_μB": 2, "moment_on_the_guest_μB": 0.52, "highest_filled_orbital": {"eV": 2.73, "percent_on_the_guest": 20}, "lowest_empty_orbital": {"eV": 4.57, "percent_on_the_guest": 21}}, "-2": {"nearest_atoms_Å": {"C": [1.91, 1.91, 1.91, 1.91]}, "guest_off_its_site_Å": 0.06, "largest_move_of_a_host_atom_Å": 0.39, "the_cell's_moment_μB": 1, "moment_on_the_guest_μB": 0.27, "highest_filled_orbital": {"eV": 3.61, "percent_on_the_guest": 21}, "lowest_empty_orbital": {"eV": 5.17, "percent_on_the_guest": 22}}}}}, "structure": {"host": {"relaxed_in": "r²SCAN", "relaxed_by": "our DFT code", "origin_choice": 2, "cell": {"a": 3.56}, "sites": [["C", "8a", 0.125, 0.125, 0.125]], "starting_structure": "a measured one from the Crystallography Open Database"}, "defect_in_r²SCAN": {"supercell_vectors_Å": [[7.119, -7.119, 0.0], [7.119, 0.0, 7.119], [0.0, -7.119, 7.119]], "the_16_nearest_atoms_from_the_guest_by_charge_Å": {"+2": [["C", -1.13, -1.07, -1.07], ["C", 1.01, 1.13, -1.13], ["C", 1.01, -1.13, 1.13], ["C", -1.13, 1.07, 1.07], ["C", 1.75, -1.83, 0.02], ["C", 1.75, 1.83, -0.02], ["C", 1.75, 0.02, -1.83], ["C", 1.76, -0.02, 1.83], ["C", -0.06, -1.81, -1.81], ["C", -0.06, 1.81, 1.81], ["C", -1.87, -1.81, 0.0], ["C", -1.87, -0.01, -1.81], ["C", -1.87, 1.82, 0.01], ["C", -1.87, 0.01, 1.82], ["C", -0.05, -1.84, 1.84], ["C", -0.05, 1.84, -1.84]], "+1, not settled": [["C", -1.14, 1.05, 1.06], ["C", -1.13, -1.06, -1.06], ["C", 1.07, -1.11, 1.11], ["C", 1.07, 1.11, -1.12], ["C", -0.05, 1.8, 1.8], ["C", 1.79, 1.82, -0.02], ["C", 1.79, -0.02, 1.82], ["C", -0.05, -1.8, -1.81], ["C", 1.79, -1.83, 0.01], ["C", 1.79, 0.02, -1.83], ["C", -0.02, -1.83, 1.82], ["C", -0.02, 1.83, -1.84], ["C", -1.87, 1.81, 0.01], ["C", -1.87, 0.01, 1.81], ["C", -1.86, -1.82, -0.02], ["C", -1.87, -0.01, -1.82]], "0, not settled": [["C", 1.1, 1.09, -1.09], ["C", 1.1, -1.09, 1.09], ["C", -1.09, -1.1, -1.1], ["C", -1.09, 1.1, 1.1], ["C", -1.82, -0.02, -1.82], ["C", -1.82, -1.82, -0.02], ["C", -1.82, 1.82, 0.02], ["C", -1.82, 0.02, 1.82], ["C", 0.03, -1.82, 1.82], ["C", 0.03, 1.82, -1.82], ["C", -0.01, -1.82, -1.82], ["C", -0.01, 1.82, 1.82], ["C", 1.83, -0.02, 1.82], ["C", 1.83, -1.82, 0.02], ["C", 1.83, 1.82, -0.02], ["C", 1.83, 0.02, -1.82]], "-1": [["C", 0.97, 1.13, -1.14], ["C", 0.97, -1.13, 1.14], ["C", -1.18, 1.07, 1.07], ["C", -1.18, -1.07, -1.07], ["C", 1.71, 1.83, -0.04], ["C", 1.72, -1.83, 0.04], ["C", 1.72, 0.04, -1.83], ["C", 1.72, -0.04, 1.83], ["C", -0.12, -1.81, -1.81], ["C", -0.12, 1.81, 1.82], ["C", -0.08, 1.84, -1.84], ["C", -0.07, -1.84, 1.84], ["C", -1.91, -1.81, -0.02], ["C", -1.91, 1.81, 0.02], ["C", -1.91, -0.02, -1.81], ["C", -1.91, 0.02, 1.82]], "-2": [["C", -1.16, 1.06, 1.07], ["C", -1.16, -1.06, -1.07], ["C", 1.06, -1.12, 1.12], ["C", 1.06, 1.11, -1.12], ["C", 1.77, 1.82, -0.04], ["C", 1.77, -0.04, 1.82], ["C", 1.77, -1.82, 0.04], ["C", 1.77, 0.04, -1.83], ["C", -0.08, 1.8, 1.8], ["C", -0.08, -1.8, -1.81], ["C", -0.02, -1.82, 1.82], ["C", -0.02, 1.82, -1.82], ["C", -1.88, -1.81, -0.02], ["C", -1.88, 1.81, 0.02], ["C", -1.88, 0.02, 1.81], ["C", -1.88, -0.02, -1.82]]}}}, "notes": {"on all the methods": ["Charges from +3 to −3 were calculated, in a supercell of 128 atoms whose images lie 10.1 Å apart. There, at one mean-value k-point, away from Γ, VASP relaxed 48 defect structures with PBEsol, and then, with r²SCAN, the best at each charge that the defect held. A relaxation stops, often at its first step in the second functional, once it is predicted to gain under 4 meV more in the first or 8 meV in the second (16 after its first step), and that gain is counted. One that runs out of steps may have up to 50 meV left. The size correction (after Kumagai and Oba) uses a static permittivity of 5.8. Of the structures in PBEsol, 24 began from random distortions, at charges of +3, +2, +1, 0, −1 and −2. Where PBEsol left other forms near the best there, the lowest few were relaxed in r²SCAN too. That stage found no clearly lower state that is counted.", "Only the nearest neighbours are listed, so longer bonds may be left out.", "Every value leaves out spin–orbit coupling, which in r²SCAN hardly changes the host's gap. It is strong in the 5d shell of Au, so any level or spin that involves that shell is less sure.", "The host was relaxed with its symmetry kept. On a coarser k-mesh that both codes took, VASP's gap with the supercell's PAW files differs from our DFT code's in HSE06 by −0.018 eV (−0.3%), and in DD-RSH-CAM by −0.009 eV (−0.2%).", "DD-RSH-CAM's share of exact exchange comes from the electronic permittivity in r²SCAN, and wasn't made self-consistent. Fitted to the screening in the random-phase approximation on r²SCAN's bands, its inverse range is 1.68 Å⁻¹.", "The search can still miss a lower structure. In 91 settled defects of a random sample, twelve further random starting structures at each charge that they held lowered the least energy at some Fermi level by over 0.1 eV in 11, in r²SCAN's first supercell. The median of those falls was 0.4 eV (17% of the gap), and the largest 1.9 eV. Counting unstable charges too, 27 of 424 states fell by over 0.1 eV. This record's values include no such further random structures.", "To scale any error here, 0.1 eV is 1.9% of this crystal's gap in HSE06. The tests and other runs of ours that the methods' notes cite mostly used earlier builds of the programs."], "on r²SCAN": ["Aligned by the mean electrostatic potential, HSE06's valence-band top lies 0.60 eV below r²SCAN's, and its conduction-band bottom 0.38 eV above r²SCAN's, whose gap is 4.33 eV with the supercell's settings. Unless it is said below, a deep level stays put while those edges move, so its depth changes by that edge's shift.", "With r²SCAN, VASP also relaxed the states that are stable or nearly so in a larger supercell, of 280 atoms whose images lie 12.8 Å apart, and corrected them likewise. That changed their energies by −0.11 eV at +2, −0.18 eV at +1, −0.43 eV at 0, −0.36 eV at −1 and −0.61 eV at −2. The results include those changes, while the structures are the first cell's. Any other charge takes the change of the nearest one that was repeated. Counting from the valence-band top, the first cell alone gave (+2/+1) at 0.86 eV; (+1/0) at 2.10 eV; (0/−1) at 3.56 eV; (−1/−2) at 4.97 eV. A still larger cell might move (+1/0), (−1/−2) and the formation energy by up to as much again, either way.", "At a charge of −1, with two unpaired electrons and 59% of the atoms' spin on one Au and two C, it has 4 C at 1.87 to 1.92 Å, where C had 4 C at 1.54 Å. At a charge of −2, with one unpaired electron and 67% of the atoms' spin on one Au and two C, it has 4 C at 1.90 Å, where C had 4 C at 1.54 Å. At a charge of 0, with three unpaired electrons, it has 4 C at 1.89 Å, where C had 4 C at 1.54 Å. At a charge of +1, with two unpaired electrons and 61% of the atoms' spin on one Au and two C, it has 4 C at 1.88 to 1.90 Å, where C had 4 C at 1.54 Å. At a charge of +2, with one unpaired electron and 68% of the atoms' spin on one Au and two C, it has 4 C at 1.89 Å, where C had 4 C at 1.54 Å.", "At a charge of +1 the defect can capture an electron from the conduction-band bottom, which frees 3.44 eV. The atoms then move, by 0.7 amu^½ Å in mass-weighted distance, and give 0.16 eV to phonons, so the emission peaks at 3.28 eV. That relaxation includes its change of +0.03 eV from the first supercell to the larger one in r²SCAN, since that cell changed the two charges' energies unequally. By the forces that set off that motion, the phonons' mean energy is 116 meV, and so the Huang–Rhys factor is 1.4. That makes the band 0.32 eV wide at half its height in the cold, and 0.33 eV at 300 K. The two states' parabolas cross 16.7 eV up, which is the classical barrier to capture without light. Any error in HSE06's gap passes into these energies. Stiff modes rule the phonons' mean energy, so the Huang–Rhys factor is a lower bound. This isn't the light of a transition within Au's own d or f shells, which wasn't calculated. In our tests of an earlier version of this method in GaN, emission peaks were 0.15 to 0.9 eV too low, or 4 to 26% of its gap.", "Where Au has a partly filled d or f shell, its levels are less sure, since r²SCAN misplaces such a shell. The spin isn't settled, since in the first supercell, with no unpaired electrons the charge of +1 lies only about 0.01 eV higher than with two; and with one unpaired electron the charge of 0 lies only about 0.13 eV higher than with three.", "The supercell's shape and volume were held, and the strain around this Au reaches its images, so the formation energies may be too high or too low.", "The size correction reaches 3.8 eV in the first supercell, so the energy at a charge of +3, +2 and −3 is less sure. HSE06 often makes so wide a gap too narrow, by a few tenths of an eV or, in the widest, by over 2 eV, so levels may lie further from one edge or both than is given, and one just inside the true gap may be missed. The edges' error also passes into the formation energies of charged states, and of those with a shallow or localised carrier.", "The chemical potentials rest on energies at 0 K in r²SCAN, by our DFT code, of the elements, the host and any competing phases, each relaxed within its symmetry and searched for lower magnetic states in small cells. Those phases were picked from lists of known and predicted crystals by earlier calculations and learned potentials' estimates, so one may have been missed. Unmeasured cells that seem to be only the host with a little of the guest weren't counted.", "Carbon's chemical potential is diamond's own, counted from graphite."], "on HSE06": ["Our DFT code then relaxed the perfect cell and nine of the defect's structures in HSE06, on the same lattice. The perfect cell's atoms hardly moved. The valence-band top is the perfect cell's highest level, moved by HSE06's step from its k-point to the true top, and the gap of 5.3 eV is HSE06's by our DFT code.", "At each structure's end our DFT code searched for a lower electronic state, with the net spin free. The atoms were held in that search, so it can miss a state that is lower only once they have moved. For the states that count it found none more than 0.03 eV lower.", "With r²SCAN, VASP also relaxed the states that are stable or nearly so in a larger supercell, of 280 atoms whose images lie 12.8 Å apart, and corrected them likewise. That changed their energies by −0.11 eV at +2, −0.18 eV at +1, −0.43 eV at 0, −0.36 eV at −1 and −0.61 eV at −2. HSE06 wasn't run in that cell, and its energies at those charges are given the same changes. A still larger cell might move a level by up to as much again, either way. Any other charge takes the change of the nearest one that was repeated.", "As the Fermi level rises through the gap, the defect's charge goes from +2 to +1, then 0, then −1, then −2. (+2/+1) lies 0.59 eV above the valence-band top and 4.70 eV below the conduction-band bottom. (+1/0) lies 1.67 eV above the valence-band top and 3.62 eV below the conduction-band bottom. (0/−1) lies 3.49 eV above the valence-band top and 1.81 eV below the conduction-band bottom. (−1/−2) lies 4.60 eV above the valence-band top and 0.69 eV below the conduction-band bottom.", "Counting from the valence-band top, the study from r²SCAN's energies, in the same gap, has (+2/+1) at 0.80 eV; (+1/0) at 1.85 eV; (0/−1) at 3.63 eV; (−1/−2) at 4.72 eV.", "At a charge of −1, with two unpaired electrons and 52% of the atoms' spin on one Au and two C, it has 4 C at 1.88 to 1.91 Å, where C had 4 C at 1.54 Å. At a charge of 0, with three unpaired electrons, it has 4 C at 1.89 Å, where C had 4 C at 1.54 Å. At a charge of −2, with one unpaired electron and 61% of the atoms' spin on one Au and two C, it has 4 C at 1.90 Å, where C had 4 C at 1.54 Å. At a charge of +1, with two unpaired electrons and 52% of the atoms' spin on one Au and two C, it has 4 C at 1.89 Å, where C had 4 C at 1.54 Å. At a charge of +2, with one unpaired electron and 61% of the atoms' spin on one Au and two C, it has 4 C at 1.89 Å, where C had 4 C at 1.54 Å.", "The defect's own relaxation in HSE06 gained 0.00 eV at +3, 0.01 eV at +2, 0.01 eV at +1, 0.01 eV at 0, 0.01 eV at −1, 0.00 eV at −2 and 0.00 eV at −3.", "At a charge of −1 the defect can capture a hole from the valence-band top, which frees 3.49 eV. The atoms then move, by 1.4 amu^½ Å in mass-weighted distance, and give 0.21 eV to phonons, so the emission peaks at 3.28 eV. By the forces that set off that motion, the phonons' mean energy is 91 meV. That makes the band 0.32 eV wide at half its height in the cold, and 0.33 eV at 300 K. The two states' parabolas cross 13.0 eV up, which is the classical barrier to capture without light. Any error in HSE06's gap passes into these energies. Stiff modes rule the phonons' mean energy, and far softer ones the atoms' motion, so that Huang–Rhys factor can't be trusted. This isn't the light of a transition within Au's own d or f shells, which wasn't calculated. This hybrid's light, as it's calculated here, wasn't checked against measurement.", "Where Au has a partly filled d or f shell, its levels are less sure, since its starting structures and spins come from semilocal functionals, and a hybrid too can misplace such a shell.", "HSE06 often makes so wide a gap too narrow, by a few tenths of an eV or, in the widest, by over 2 eV, so levels may lie further from one edge or both than is given, and one just inside the true gap may be missed."], "on DD-RSH-CAM": ["Our DFT code then relaxed the perfect cell and nine of the defect's structures in DD-RSH-CAM, on the same lattice. The perfect cell's atoms hardly moved. The valence-band top is the perfect cell's highest level, moved by DD-RSH-CAM's step from its k-point to the true top, and the gap of 5.6 eV is DD-RSH-CAM's by our DFT code. DD-RSH-CAM's share of exact exchange falls from 100% at short range to 17% at long range, which is the inverse of the crystal's electronic permittivity, and is half way between at 0.3 Å.", "At each structure's end our DFT code searched for a lower electronic state, with the net spin free. The atoms were held in that search, so it can miss a state that is lower only once they have moved. For the states that count it found none more than 0.03 eV lower.", "With r²SCAN, VASP also relaxed the states that are stable or nearly so in a larger supercell, of 280 atoms whose images lie 12.8 Å apart, and corrected them likewise. That changed their energies by −0.11 eV at +2, −0.18 eV at +1, −0.43 eV at 0, −0.36 eV at −1 and −0.61 eV at −2. DD-RSH-CAM wasn't run in that cell, and its energies at those charges are given the same changes. A still larger cell might move a level by up to as much again, either way. Any other charge takes the change of the nearest one that was repeated.", "As the Fermi level rises through the gap, the defect's charge goes from +2 to +1, then 0, then −1, then −2. (+2/+1) lies 0.80 eV above the valence-band top and 4.76 eV below the conduction-band bottom. (+1/0) lies 1.86 eV above the valence-band top and 3.70 eV below the conduction-band bottom. (0/−1) lies 3.69 eV above the valence-band top and 1.87 eV below the conduction-band bottom. (−1/−2) lies 4.78 eV above the valence-band top and 0.78 eV below the conduction-band bottom.", "Counting from the valence-band top, the study from r²SCAN's energies, in HSE06's gap of 5.3 eV, has (+2/+1) at 0.80 eV; (+1/0) at 1.85 eV; (0/−1) at 3.63 eV; (−1/−2) at 4.72 eV. That puts (+2/+1) 4.50 eV, (+1/0) 3.44 eV, (0/−1) 1.67 eV and (−1/−2) 0.58 eV below HSE06's conduction-band bottom.", "At a charge of −1, with two unpaired electrons and 52% of the atoms' spin on one Au and two C, it has 4 C at 1.88 to 1.91 Å, where C had 4 C at 1.54 Å. At a charge of 0, with three unpaired electrons, it has 4 C at 1.90 Å, where C had 4 C at 1.54 Å. At a charge of −2, with one unpaired electron and 62% of the atoms' spin on one Au and two C, it has 4 C at 1.91 Å, where C had 4 C at 1.54 Å. At a charge of +1, with two unpaired electrons and 52% of the atoms' spin on one Au and two C, it has 4 C at 1.89 Å, where C had 4 C at 1.54 Å. At a charge of +2, with one unpaired electron and 61% of the atoms' spin on one Au and two C, it has 4 C at 1.89 Å, where C had 4 C at 1.54 Å.", "The defect's own relaxation in DD-RSH-CAM gained 0.01 eV at +3, 0.01 eV at +2, 0.01 eV at +1, 0.01 eV at 0, 0.01 eV at −1, 0.01 eV at −2 and 0.01 eV at −3.", "At a charge of −1 the defect can capture a hole from the valence-band top, which frees 3.69 eV. The atoms then move, by 1.4 amu^½ Å in mass-weighted distance, and give 0.20 eV to phonons, so the emission peaks at 3.49 eV. By the forces that set off that motion, the phonons' mean energy is 94 meV. That makes the band 0.32 eV wide at half its height in the cold, and 0.33 eV at 300 K. The two states' parabolas cross 15.1 eV up, which is the classical barrier to capture without light. Any error in DD-RSH-CAM's gap passes into these energies. Stiff modes rule the phonons' mean energy, and far softer ones the atoms' motion, so that Huang–Rhys factor can't be trusted. This isn't the light of a transition within Au's own d or f shells, which wasn't calculated. This hybrid's light, as it's calculated here, wasn't checked against measurement.", "Where Au has a partly filled d or f shell, its levels are less sure, since its starting structures and spins come from semilocal functionals, and a hybrid too can misplace such a shell."]}, "run_times": ["HSE06 single point, with a search for lower states, in our DFT code (128 atoms): 159 s on 8 vCPUs (AMD EPYC).", "HSE06 relaxation, with a search for lower states, in our DFT code, 9 runs (128 atoms): 114 to 1,572 s each on 8 vCPUs (AMD EPYC, Intel Xeon).", "HSE06 band edges of the host in our DFT code (2 atoms): 4 s on 16 vCPUs (AMD EPYC).", "HSE06 relaxation, with a search for lower states, in our DFT code (128 atoms): 20 s on one H200.", "DD-RSH-CAM single point, with a search for lower states, in our DFT code (128 atoms): 202 s on 8 vCPUs (AMD EPYC).", "DD-RSH-CAM relaxation, with a search for lower states, in our DFT code, 9 runs (128 atoms): 118 to 1,228 s each on 8 vCPUs (AMD EPYC, Intel Xeon).", "DD-RSH-CAM band edges of the host in our DFT code (2 atoms): 6 s on 16 vCPUs (AMD EPYC).", "DD-RSH-CAM relaxation, with a search for lower states, in our DFT code (128 atoms): 19 s on one H200.", "HSE06 single point, with a search for lower states, in our DFT code (128 atoms): 12 s on one H200.", "DD-RSH-CAM single point, with a search for lower states, in our DFT code (128 atoms): 19 s on one H200.", "HSE06 single point of a reference in our DFT code, 2 runs (1 to 4 atoms): 13 to 16 s each on 8 vCPUs (AMD EPYC).", "r²SCAN single point, with a search for lower states, in our DFT code, 6 runs (128 atoms): 56 to 193 s each on 8 vCPUs (AMD EPYC, Intel Xeon).", "r²SCAN single point of a reference in our DFT code, 2 runs (1 to 4 atoms): 3 to 4 s each on 8 vCPUs (AMD EPYC)."]}